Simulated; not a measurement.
{"property": "XPS core-level shifts at a defect", "host": "α-Al₂O₃", "formula": "Al2O3", "space_group": "R-3c", "defect": "Si on a site of Al next to Y on a site of Al", "symbol": "Si_Al–Y_Al(+1)", "charge": 1, "series": ["Core-level shifts of Si in α-Al₂O₃", "Core-level shifts of Y in α-Al₂O₃", "Core-level shifts of the host's atoms around a guest on a site of Al next to Y on a site of Al in α-Al₂O₃"], "method": "Every value is calculated by DFT, and not measured, in the plane-wave PAW program VASP 6.6.1. The cell has 190 sites, on a lattice from r²SCAN in our DFT code, with one mean-value k-point, a cutoff of 410 eV and the PAW files Al_GW, O, Si_GW and Y_sv. The start is the lowest state of this charge in an earlier search of many sites, shapes and spins, in r²SCAN and HSE06. Its relaxation is in the meta-GGA r²SCAN, as a closed shell. That state's bonds, charges and core levels are used to choose at most three atoms, within 5.5 Å of the defect. On that structure, r²SCAN, the screened hybrid HSE06 and the GGA PBEsol give each one's binding energy as the difference of two total energies (ΔSCF), without and with a whole core hole. Its electron leaves the cell, the valence electrons relax, and the atoms and the other core electrons are held. The hole has no spin, and there is no spin–orbit coupling. Such an energy holds a constant of the PAW file, so only its shift is given, from a reference in the same supercell. Our own code aligns each cell with the perfect one by its far atoms' core levels, and takes out the potential of a charged defect's images, as Kumagai and Oba's point charges (Phys. Rev. B 89, 195205) in the crystal's calculated static permittivity. Bader charges are from critic2, with the smooth valence density summed in the whole density's basins, so they can differ from all-electron ones. The warm-ups start from neutral atoms' density, which in a charged cell draws a harmless warning from VASP's mixer (BRMIX).", "definitions": "A positive shift is to a higher binding energy. It's that between two peaks of one sample, with one Fermi level, in the limit of few defects. A defect that moves the Fermi level also moves all the peaks together, which isn't counted. A charged defect's own potential is counted, with no screening by free carriers or by a nearby defect of the other sign. The initial-state part is from the Kohn–Sham core level in the ground state, and the screening part is the rest, which is negative where the electrons screen the hole better than at the reference. The final state is the one that an SCF with a closed shell reached, and there are no satellites, widths or intensities. Few atoms lie beside a dilute defect, so a shift doesn't show that its peak could be seen. A small v is a vacancy.", "lab_check": "This method missed its lab check, whose mark was a mean miss of 25%. On 36 shifts of a host's atom with one or two known bonds changed, r²SCAN's mean miss was 0.63 eV, or 56% of the measured shifts' mean size (59% in HSE06 and 52% in PBEsol). Of the 34 that were measured at 0.3 eV or more, it gave 33 the right sign and 1 almost no shift, but it gave the smaller shift of Si–H in silicon the wrong sign. All are lines of O, C, Si, Ge or As, so no metal's line was checked, and none was measured at a lone defect in a bulk crystal. They are of the same bond at a surface, at an interface or in a film, where its strain, screening and charge differ. Our shift was too large in 13 of the 14 where our defect was charged (mostly O–H), and too small in 15 of the 22 where it was neutral. On 6 shifts between two forms of a guest, mostly in heavily doped or implanted samples, r²SCAN's mean miss was 2.55 eV (89%), with every sign right. Most of that miss is from two shifts in SiO₂ between forms of opposite charge, which it made about 2.5 times too large.", "known_error": "In our tests in r²SCAN, a cell about twice as large moved 35 shifts at 16 charged defects by a mean 0.02 eV (1.5% of their mean size) and at most 0.08, and 12 shifts at 6 neutral ones by a mean 0.04 eV (6%) and at most 0.15, at a deep defect in silicon. A cutoff of 600 eV with harder PAW files for the light elements moved 20 shifts by a mean 0.01 eV (0.7%). Like atoms' core levels in the perfect cells differ by up to 0.04 eV, and mostly by under 0.01, so a shift of under 0.1 eV means little. Searching 61 defects again, with three times the random moves, found a lower state at 7 of their 183 stable charges (4%).", "notes": ["A list of an atom's neighbours stops at twelve or fourteen, and may skip mere contacts, so more atoms can lie within its range of lengths.", "In our tests on a few gas molecules, the frozen core of this PAW file for Si made Si 2p shifts about 10% larger than all-electron ΔSCF's in PySCF with bonds to F or Cl, and about 20% with bonds to O."], "lines": [{"line": "Si 2p", "atom": "Si1", "which": "the defect's own Si", "neighbours_in_r²SCAN": "6 O at 1.79 to 1.86 Å", "Bader_charge_in_r²SCAN_e": 3.21, "against": "the line of Si_Al(+1) in the same crystal", "shift_eV": {"r²SCAN": -0.16, "HSE06": -0.15, "PBEsol": -0.15}, "agreement_between_methods": "The three methods agree on the sign. They span 0.01 eV, or 7% of their mean size.", "parts_in_r²SCAN_eV": {"initial_state": -0.13, "screening": -0.03}, "alignment_and_images_included_in_r²SCAN_eV": 0.01, "reference_sites_in_r²SCAN": [{"neighbours": "6 O at 1.76 to 1.87 Å", "Bader_charge_e": 3.21}]}, {"line": "Y 3d", "atom": "Y2", "which": "the defect's own Y", "neighbours_in_r²SCAN": "9 O at 2.05 to 2.99 Å", "Bader_charge_in_r²SCAN_e": 2.17, "against": "the line of Y_Al(0) in the same crystal", "shift_eV": {"r²SCAN": 0.51, "HSE06": 0.52, "PBEsol": 0.49}, "agreement_between_methods": "The three methods agree on the sign. They span 0.03 eV, or 6% of their mean size.", "parts_in_r²SCAN_eV": {"initial_state": 0.55, "screening": -0.04}, "alignment_and_images_included_in_r²SCAN_eV": 0.33, "reference_sites_in_r²SCAN": [{"neighbours": "6 O at 2.06 to 2.29 Å", "Bader_charge_e": 2.17}]}, {"line": "O 1s", "atom": "O7", "which": "the O whose bonds the defect changes most, or one of several such, which is on or near a site of its own, 1.9 Å from the nearest part of the defect", "neighbours_in_r²SCAN": "1 Si at 1.86 Å, 2 Al at 1.86 to 1.93 Å and 1 Y at 2.34 Å", "Bader_charge_in_r²SCAN_e": -1.62, "against": "the line of O in the perfect crystal", "shift_eV": {"r²SCAN": 0.46, "HSE06": 0.49, "PBEsol": 0.46}, "agreement_between_methods": "The three methods agree on the sign. They span 0.03 eV, or 6% of their mean size.", "parts_in_r²SCAN_eV": {"initial_state": 0.66, "screening": -0.2}, "alignment_and_images_included_in_r²SCAN_eV": 0.36, "reference_sites_in_r²SCAN": [{"neighbours": "4 Al at 1.86 to 1.97 Å", "Bader_charge_e": -1.67}]}], "structure_in_r²SCAN": {"shape": "One Si lies on a 6-fold site of Al, with 6 O at 1.79 to 1.86 Å. One Y lies 0.41 Å from a 6-fold site of Al, with 8 O at 2.05 to 2.99 Å. Those two atoms are 2.97 Å apart.", "largest_force_eV_per_Å": 0.02, "triplet_above_the_closed_shell_at_this_structure_and_k_point_eV": 7.45, "nearest_and_most_shifted_atoms": {"columns": "atom, x, y and z (Å from the defect's middle), Bader charge (e), and initial-state shift (eV; Al 2p, O 1s, Si 2p and Y 3d) from its own site in the perfect crystal, or for one of the defect's own atoms from its reference", "rows": ["Si1 0.000 0.000 -1.486 +3.21 -0.13", "Y2 0.000 0.000 1.486 +2.17 +0.55", "O3 -0.697 -1.392 -2.371 -1.66 +0.81", "O4 1.554 0.092 -2.371 -1.66 +0.81", "O5 -0.857 1.299 -2.371 -1.66 +0.81", "O6 -1.461 -0.038 -0.342 -1.62 +0.66", "O7 0.698 1.284 -0.342 -1.62 +0.66", "O8 0.763 -1.247 -0.342 -1.62 +0.66", "O9 1.997 -0.108 1.939 -1.60 +0.07", "O10 -0.906 1.783 1.939 -1.60 +0.07", "O11 -1.091 -1.676 1.938 -1.60 +0.07", "Al12 2.394 1.385 -1.102 +2.51 +0.36", "Al13 0.003 -2.766 -1.102 +2.51 +0.36", "Al14 -2.397 1.380 -1.102 +2.51 +0.36", "Al15 -0.030 2.818 0.567 +2.51 +0.43", "Al16 2.455 -1.384 0.567 +2.51 +0.43", "O17 0.897 1.350 3.999 -1.67 +0.49", "O18 0.721 -1.452 3.999 -1.67 +0.49"]}, "references": {"Si_Al(+1)": "One Si lies on a 6-fold site of Al, with 6 O at 1.76 to 1.87 Å.", "Y_Al(0)": "One Y lies 0.32 Å from a 6-fold site of Al, with 6 O at 2.06 to 2.29 Å."}, "primitive_cell_Å": ["-4.7596 0.0000 0.0000", "2.3798 -4.1219 0.0000", "-2.3798 1.3740 4.3321"], "supercell_matrix": [[-2, -3, -1], [0, 2, -1], [3, 0, -1]], "nearest_image_Å": 12.7}, "run_times": ["r²SCAN relaxation in VASP, with core levels and a triplet's single point, 3 runs (190 atoms): 410 to 644 s each on 16 vCPUs (AMD EPYC, Intel Xeon).", "r²SCAN relaxation of the perfect cell in VASP, with core levels and Bader charges (190 atoms): 284 s on 16 vCPUs (AMD EPYC).", "r²SCAN single point in VASP, and its Bader charges in critic2, 4 runs (190 atoms): 213 to 268 s each on 16 vCPUs (AMD EPYC, Intel Xeon).", "r²SCAN single points without a core hole and with each, in VASP, from a semilocal warm-up, 4 runs (190 atoms): 301 to 1,026 s each on 16 vCPUs (AMD EPYC).", "HSE06 single point without a core hole, in VASP, from a semilocal warm-up, 4 runs (190 atoms): 847 to 979 s each on 16 vCPUs (AMD EPYC, Intel Xeon).", "HSE06 single point with a core hole, in VASP, from a semilocal warm-up, 6 runs (190 atoms): 954 to 1,561 s each on 16 vCPUs (AMD EPYC, Intel Xeon).", "PBEsol single points without a core hole and with each, in VASP, from a semilocal warm-up, 4 runs (190 atoms): 247 to 571 s each on 16 vCPUs (AMD EPYC).", "PBEsol single point without a core hole, in VASP, from a semilocal warm-up (190 atoms): 63 s on 16 vCPUs (Intel Xeon)."]}